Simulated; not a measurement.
{"formula": "YBiO4", "space_group": "C2/c", "property": "effective masses", "method": {"name": "r²SCAN without spin–orbit coupling or phonons, as the bare bands' conductivity masses, averaged over each edge's carriers at 300 K", "program": "The DFT code and BoltzTraP2 26.3.1"}, "notes": ["A carrier's mass is the harmonic mean over directions.", "The distance to the next band is the least at one k-point, among the states within 0.1 eV of the edge.", "Spin–orbit coupling on its heavy atoms can change the masses markedly.", "Coordinates of k are in the reciprocal axes of the conventional cell.", "The remaining notes are on the crystal's structure and ground state.", "The gap in r²SCAN is typically 20 to 30% too narrow, by our tests."], "caution": "Some of these results are doubtful; see the notes after them.", "values": {"electron_mass_mₑ": 0.39, "electron_masses_by_direction_mₑ": {"along c": 0.32, "along b": 0.42, "normal to the bc plane": 0.46}, "electron_density_of_states_mass_mₑ": 0.38, "effective_density_of_conduction_states_at_300_K_per_cm3": 5.8e+18, "conduction_bottom_at": "Γ", "distance_to_the_next_conduction_band_eV": 1.31, "hole_mass_mₑ": 3.6, "hole_masses_by_direction_mₑ": {"at 3° from the normal to the ab plane": 2.8, "at 3° from a": 4.0, "along b": 4.7}, "hole_density_of_states_mass_mₑ": 3.6, "effective_density_of_valence_states_at_300_K_per_cm3": 1.7e+20, "valence_top_at": "zone-boundary point k = (0, 1, 0)", "distance_to_the_next_valence_band_eV": 0.15}, "structure": {"cell": {"a": 7.219, "b": 11.115, "c": 5.237, "beta": 131.11}, "sites": [["Y", "4e", 0, 0.1352, 0.25], ["Bi", "4e", 0, 0.6035, 0.25], ["O", "8f", 0.1757, 0.2823, 0.6693], ["O", "8f", 0.2467, 0.472, 0.2342]], "relaxed_in": "r²SCAN", "starting_structure": "a calculated one from the Open Quantum Materials Database"}, "ground_state": {"method": "r²SCAN", "program": "dft", "energy_above_hull_meV_per_atom": 0, "magnetic_order": "none"}, "notes_on_the_results": {"notes": ["The gap of these bands, 1.23 eV, is well under HSE06's with spin–orbit coupling, 2.28, so their edges may be other states than the real ones, or have other shapes."], "on_the_method": {"known_error": "We have no test on bands as narrow as its holes', whose masses depend strongly on the functional, and whose real carriers often hop as small polarons."}}, "run_times": {"this_property": ["r²SCAN single point with band energies, 5 runs (12 atoms, 60 k-points): from 4 s (bands at 109 k-points) to 6 s (bands at 320 k-points) on 16 vCPUs (AMD EPYC), summing to 27 s.", "BoltzTraP2, band interpolation and Boltzmann transport (12 atoms, 5 bands, 530 irreducible k-points): 6 s on 4 vCPUs (Intel Xeon).", "Together these used 7.6 vCPU-minutes."]}}